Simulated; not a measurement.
{"formula": "Sr3FeTa2O9", "space_group": "C2/m", "property": "altermagnetism and spin splitting", "method": {"name": "r²SCAN+U (U = 2.5 eV on Fe)", "program": "dft", "known_error": "Its classing of a given order agreed with a second analysis for all 137 antiferromagnets in our tests, so it is as sure as the calculated order and structure."}, "notes": ["These values belong to the calculated collinear order, which may well not be the real one, and another order would have others.", "The values leave out spin–orbit coupling.", "The remaining notes are on the crystal's structure and ground state.", "In our tests on oxides, the gap in r²SCAN with a U missed measured ones by 0.5 eV on average, and was about as often too wide as too narrow.", "r²SCAN+U can choose the wrong magnetic order, or give one to a crystal that really has none.", "With a U, an order of the d orbitals can distort a crystal far more than it really does."], "caution": "The crystal's structure or ground state is in some doubt; see the notes after the results.", "structure": {"cell": {"a": 9.892, "b": 5.64, "c": 7.03, "beta": 90.3}, "sites": [["Sr", "2a", 0, 0, 0], ["Sr", "4i", 0.3353, 0, 0.6606], ["Fe", "2c", 0, 0, 0.5], ["Ta", "4i", 0.3347, 0, 0.1755], ["O", "2b", 0, 0.5, 0], ["O", "4e", 0.25, 0.25, 0], ["O", "4i", 0.1771, 0, 0.3313], ["O", "8j", 0.0804, 0.2533, 0.68]], "relaxed_in": "r²SCAN+U (U = 2.5 eV on Fe)", "starting_structure": "a calculated one from the Alexandria database"}, "values": {"is_altermagnet": false, "largest_spin_moment_within_a_sphere_μB": 3.46}, "ground_state": {"method": "r²SCAN+U", "program": "dft", "energy_above_hull_meV_per_atom": 5, "magnetic_order": "antiferromagnetic"}, "notes_on_the_results": {"notes": ["In the calculated order, spins are opposed in all of the Fe–Fe pairs at 5.64 Å and in half at 5.69 Å. The real crystal's pattern can be another.", "It isn't an altermagnet, since a translation takes one spin's atoms to the other's, which makes the two spins' bands the same at every k-point. None of the orders that were searched is one.", "The remaining notes are on the crystal's structure and ground state.", "The crystal's relaxation began in space group P-3m1 with 15 atoms in the primitive cell, and didn't keep that symmetry.", "The lowest calculated mixture of competing phases rests on the fitted energy of Fe, with which that metal's compounds are usually off by 0.1 eV for each of its atoms, and seldom by over 0.3. Alloys and other metal-rich compounds of Fe are left out in r²SCAN+U, and one of them might lower the mixture."]}}